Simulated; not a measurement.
{"formula": "Sc3Co2Cu", "space_group": "P4/mmm", "property": "magnetic moments under pressure", "method": {"name": "r²SCAN, from cells of slightly less and more volume with the shape and atoms relaxed, at 0 K", "program": "dft", "known_error": "In our tests of r²SCAN on three strongly magnetic metals, the net moment's fall with pressure was within 12% of the measured one in two of them, but three times too small in YFe₂, and in 29 crystals whose d ln m/d ln V was 1 or more, another meta-GGA found no magnetic order in half, and typically differed by a factor of two in the rest."}, "notes": ["The remaining notes are on the crystal's structure and ground state.", "r²SCAN can give a metal moments that are too large, or that the real one lacks, and can choose the wrong order."], "caution": "The crystal's structure or ground state is in some doubt; see the notes after the results.", "values": {"log_moment_slope_with_log_volume": 1.6, "hydrostatic_bulk_modulus_GPa": 97.8}, "structure": {"cell": {"a": 3.187, "c": 9.505}, "sites": [["Sc", "1a", 0, 0, 0], ["Sc", "2g", 0, 0, 0.3243], ["Co", "2h", 0.5, 0.5, 0.1681], ["Cu", "1d", 0.5, 0.5, 0.5]], "relaxed_in": "r²SCAN", "starting_structure": "a calculated one from the Alexandria database"}, "ground_state": {"method": "r²SCAN", "program": "dft", "energy_above_hull_meV_per_atom": 0, "magnetic_order": "ferromagnetic", "kind_of_order_is_decided_in_this_method": false}, "notes_on_the_results": {"notes": ["With 2% less and more volume (steps of 0.02 in ln V), and the shape and atoms relaxed, in the same magnetic order, the pressure changes by +2.04 and −1.87 GPa, which is a bulk modulus of 97.8 GPa. Each 1% of volume changes a by 0.33% and c by 0.34%.", "The integral of the spin density's size, which is 0.72 μB per atom, changes by −3.22% when squeezed and by +3.18% when stretched, so d ln m/d ln V is 1.60. The net moment changes by −0.002 and −0.001 μB per formula unit.", "The remaining notes are on the crystal's structure and ground state.", "The magnetic order is undecided, since the lowest states are too close to rank with confidence."]}, "run_times": {"this_property": ["r²SCAN relaxation in a fixed cell, 7 runs (6 atoms, 968 k-points, spin-polarised): from 11 s (2 steps) to 21 s (4 steps) on 16 vCPUs (Intel Xeon), summing to 1.9 min."]}}